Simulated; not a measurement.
{"formula": "Mg6Au5Sn", "space_group": "Immm", "property": "Bader charges", "method": {"name": "r²SCAN, with Bader's analysis of the density", "program": "our DFT code", "known_error": "In our tests on over 100 crystals, our DFT code's and VASP's mean charges of an element differed by 0.01 e in the median, and by about 0.3 e at most, in perchlorates, where our DFT code's match a calculation with all the electrons."}, "notes": ["Sites are numbered by element in the order of the structure's list, and are given only where an element's atoms differ by 0.05 e or more.", "A Bader charge is not an oxidation state: in a salt it's usually smaller, and in an alloy it also counts how the atoms share the space.", "Our own script averages the atoms' charges, and gives any maximum of the density on a bond between two like atoms of a non-metal or metalloid to those atoms.", "Electrons between the atoms, as in an electride, count as an atom's unless the density has a maximum there.", "The values leave out spin–orbit coupling."], "values": {"mean_charges_e": {"Mg": 1.61, "Au": -1.75, "Sn": -0.94}, "charges_of_unlike_sites_e": {"Au1": -1.77, "Au2": -1.78, "Au3": -1.7}, "mean_basin_volumes_Å3": {"Mg": 5.9, "Au": 30.8, "Sn": 30.3}}, "structure": {"cell": {"a": 4.625, "b": 6.838, "c": 13.893}, "sites": [["Mg", "4g", 0, 0.227, 0], ["Mg", "8l", 0, 0.262, 0.3263], ["Au", "2b", 0, 0.5, 0.5], ["Au", "4i", 0, 0, 0.1692], ["Au", "4j", 0.5, 0, 0.3423], ["Sn", "2c", 0.5, 0.5, 0]], "relaxed_in": "r²SCAN", "starting_structure": "a calculated one from the Alexandria database"}, "ground_state": {"method": "r²SCAN", "program": "our DFT code", "energy_above_hull_meV_per_atom": 46, "magnetic_order": "none"}, "run_times": {"this_property": ["Our DFT code, r²SCAN single point with Bader charges (12 atoms, 432 k-points): 11 s on 16 vCPUs (AMD EPYC)."]}}